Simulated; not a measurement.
{"formula": "Sc2Ga3", "space_group": "Cmcm", "property": "electric field gradients and quadrupole couplings", "method": {"name": "r²SCAN", "program": "dft", "known_error": "In our tests on 74 crystals, none a known magnet or with a U, 83 quadrupole couplings lay typically 10% from the measured ones, but small ones can be far off, and in four salts with nearly degenerate d orbitals Fe's Mössbauer splittings were mostly 1.6 to 3 times too large."}, "notes": ["The gradients are for atoms at rest. Vzz is the tensor's principal value of largest size. A coupling is the size of eQVzz/h, for the isotope's tabulated quadrupole moment Q (Stone, IAEA, INDC(NDS)-0833, 2021). A site's number counts its element's sites in the structure's order.", "The gradients are those of the magnetic state, whose order, uneven filling of the orbitals or slight distortion can give a site a gradient or an asymmetry that the structure's symmetry forbids. Where it makes a site's atoms differ, the largest is given. An NQR line leaves out the hyperfine field of that order, which would split it.", "The remaining notes are on the crystal's structure and ground state.", "r²SCAN can give a metal moments that are too large, or that the real one lacks, and can choose the wrong order."], "caution": "Some of these results are doubtful; see the notes after them.", "structure": {"cell": {"a": 3.424, "b": 25.554, "c": 4.181}, "sites": [["Sc", "4c", 0, 0.0731, 0.25], ["Sc", "4c", 0, 0.7888, 0.25], ["Ga", "4c", 0, 0.3797, 0.25], ["Ga", "4c", 0, 0.4756, 0.25], ["Ga", "4c", 0, 0.6758, 0.25]], "relaxed_in": "r²SCAN", "starting_structure": "a calculated one from the Alexandria database"}, "values": {"sites": {"Sc1": {"Vzz_1e21_V_per_m2": -1.33, "asymmetry": 0.55, "isotope": "45Sc", "quadrupole_coupling_size_MHz": 7.08, "highest_NQR_line_MHz": 1.47}, "Sc2": {"Vzz_1e21_V_per_m2": -1.18, "asymmetry": 0.67, "isotope": "45Sc", "quadrupole_coupling_size_MHz": 6.25, "highest_NQR_line_MHz": 1.28}, "Ga1": {"Vzz_1e21_V_per_m2": 3.56, "asymmetry": 0.07, "Vzz_axis": "along a", "isotope": "69Ga", "quadrupole_coupling_size_MHz": 14.7, "highest_NQR_line_MHz": 7.37}, "Ga2": {"Vzz_1e21_V_per_m2": 5.09, "asymmetry": 0.08, "Vzz_axis": "along a", "isotope": "69Ga", "quadrupole_coupling_size_MHz": 21.1, "highest_NQR_line_MHz": 10.5}, "Ga3": {"Vzz_1e21_V_per_m2": 4.72, "asymmetry": 0.01, "Vzz_axis": "along a", "isotope": "69Ga", "quadrupole_coupling_size_MHz": 19.5, "highest_NQR_line_MHz": 9.76}}}, "ground_state": {"method": "r²SCAN", "program": "dft", "energy_above_hull_meV_per_atom": 29, "magnetic_order": "ferromagnetic"}, "notes_on_the_results": {"notes": ["By Löwdin's projections, Ga1's p orbital along the axis of Vzz holds 0.82 electrons, and the two across it 0.81 each on average; Ga2's p orbital along the axis of Vzz holds 0.79 electrons, and the two across it 0.82 each on average; Ga3's p orbital along the axis of Vzz holds 0.80 electrons, and the two across it 0.87 each on average. These counts move charge from anions to cations, so they compare only between sites with like neighbours, and to about 0.03 electron. In our tests an imbalance of under 0.2 electron followed the gradient poorly.", "At Sc1 and Sc2, a coarser mesh of k-points may change the gradient by up to a quarter, or by 0.04 × 10²¹ V/m² where it is small.", "The remaining notes are on the crystal's structure and ground state.", "Another structure of this formula, one from OQMD in space group Fdd2, lies 11 meV per atom below the crystal."]}, "run_times": {"this_property": ["r²SCAN single point with electric field gradients, 2 runs (10 atoms, spin-polarised): 49 s (1,280 k-points) and 92 s (2,500 k-points) on 16 vCPUs (AMD EPYC).", "r²SCAN single point (10 atoms, 720 k-points, spin-polarised): 47 s on 16 vCPUs (AMD EPYC).", "Together these used 50 vCPU-minutes."]}}